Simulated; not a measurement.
{"formula": "Sr12Au6N", "space_group": "R-3", "property": "orbital make-up of the electronic states", "method": {"name": "r²SCAN, with Löwdin's projections of the states", "program": "our DFT code", "known_error": "In our tests on 61 crystals, our DFT code and VASP agreed within 0.05 eV on a centre and 1 point on a share nine times in ten, but another choice of orbitals often changes a share by 10 to 60% of itself, and typically moves a centre by 0.1 eV, or by 0.3 for an early metal's d and 0.7 for a metal's p."}, "notes": ["Our DFT code projects the states on free atoms' orbitals, made orthogonal by Löwdin's method, and our own script averages over energy, so counts and shares are approximate.", "A shell's centre is the mean energy of the middle 80% of its filled states, over all its element's atoms, and its marks are the means around their 10% and 90% points. Its count includes its share of the bonds, so a formally empty shell has one too.", "What a shell has below the lowest energy that is counted, as in the 2s bands of N, O and F, is left out, so its count can be short.", "Energies are from the Fermi level, and states are counted down to −12 eV. A shell may have gaps between its marks, so its centre is a mean and needn't be a level. Weight in a distant band can pull a mark far out, and the centre too.", "Densities of states are of both spins, and are converged to about 5%, except beside narrow peaks and in dips. Those at the Fermi level are averaged over about 0.1 eV, so beside a steep edge they take in its tail.", "The rest of the states lies in shells that aren't named, such as most elements' outer s, or in no orbital, as between the atoms. Most metals' empty p shells aren't projected on, so their neighbours' counts and shares take in part of that weight.", "The empty d shell of Sr is projected on for the shares, and not for the counts.", "The d shell of Sr is wide enough to take in part of the neighbours' states, so its weight at the Fermi level can be too high.", "These states are calculated without spin–orbit coupling, which would split Au 5d."], "structure": {"cell": {"a": 13.507, "c": 12.724}, "sites": [["Sr", "18f", 0.0303, 0.2188, 0.3956], ["Sr", "18f", 0.0434, 0.1835, 0.8873], ["Au", "18f", 0.053, 0.2728, 0.6487], ["N", "3a", 0, 0, 0]], "relaxed_in": "r²SCAN", "starting_structure": "a calculated one from the Alexandria database"}, "values": {"filled_shells": {"Au 5d": {"electrons_per_atom": 9.9, "centre_eV": -4.85, "lower_mark_eV": -5.0, "upper_mark_eV": -4.7}, "N 2p": {"electrons_per_atom": 4.9, "centre_eV": -2.32, "lower_mark_eV": -2.5, "upper_mark_eV": -1.4}}, "states_at_the_fermi_level_per_eV_per_atom": 0.52, "mean_states_per_eV_per_atom_in_ranges_from_the_fermi_level": {"−1.5 to 0 eV": 0.48, "−0.3 to 0 eV": 0.31, "0 to 0.3 eV": 0.6, "0 to 1.5 eV": 0.85}, "shares_at_the_fermi_level_percent": {"Sr 4d": 63, "Au 5d": 1, "N 2p": 1, "the rest": 34}, "states_at_the_fermi_level_per_eV_per_atom_of_its_element": {"Sr 4d": 0.51, "Au 5d": 0.023, "N 2p": 0.13}}, "ground_state": {"method": "r²SCAN", "program": "our DFT code", "energy_above_hull_meV_per_atom": 39, "magnetic_order": "none"}, "notes_on_the_results": {"notes": ["Within 1.5 eV of the Fermi level the density of states, per eV and atom and averaged over about 0.1 eV, is highest (1.14) at +1.00 eV. Within 1.5 eV of the Fermi level it is lowest (0.21) at −1.40 eV."]}, "run_times": {"this_property": ["Our DFT code, r²SCAN single point with density of states, 2 runs (19 atoms, 4×4×4 k-mesh, 8×8×8 k-mesh for the density of states): 72 s to 1.9 min each on 16 vCPUs.", "Of these, the runs added for the analysis of the shells (methods run: r²SCAN) used 30 vCPU-minutes.", "Of these, the runs added for the analysis of the Fermi level (methods run: r²SCAN) used 19 vCPU-minutes.", "A calculation may also rest on runs that weren't added for it."]}}